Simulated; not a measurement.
{"formula": "Fe2NiAl", "space_group": "F-43m", "property": "magnetic moments under pressure", "method": {"name": "r²SCAN, from cells of slightly less and more volume with the shape and atoms relaxed, at 0 K", "program": "dft", "known_error": "In our tests of r²SCAN on three strongly magnetic metals, the net moment's fall with pressure was within 12% of the measured one in two of them, but three times too small in YFe₂, and in 29 crystals whose d ln m/d ln V was 1 or more, another meta-GGA found no magnetic order in half, and typically differed by a factor of two in the rest."}, "notes": ["The remaining notes are on the crystal's structure and ground state.", "r²SCAN puts the magnetic metals Cr, Fe and Co too low in energy beside many of their compounds, so one that has been made can seem unstable, most of all where that element is among its competing phases.", "r²SCAN can give a metal moments that are too large, or that the real one lacks, and can choose the wrong order."], "values": {"log_moment_slope_with_log_volume": 0.57, "hydrostatic_bulk_modulus_GPa": 181}, "structure": {"cell": {"a": 5.704}, "sites": [["Fe", "4a", 0, 0, 0], ["Fe", "4c", 0.25, 0.25, 0.25], ["Ni", "4b", 0.5, 0.5, 0.5], ["Al", "4d", 0.75, 0.75, 0.75]], "relaxed_in": "r²SCAN", "starting_structure": "a calculated one from the Open Quantum Materials Database"}, "ground_state": {"method": "r²SCAN", "program": "dft", "energy_above_hull_meV_per_atom": 50, "magnetic_order": "ferromagnetic"}, "notes_on_the_results": {"notes": ["With 2% less and more volume (steps of 0.02 in ln V), and the shape and atoms relaxed, in the same magnetic order, the pressure changes by +3.82 and −3.42 GPa, which is a bulk modulus of 181 GPa.", "The integral of the spin density's size, which is 1.51 μB per atom, changes by −1.06% when squeezed and by +1.23% when stretched, so d ln m/d ln V is 0.57. The net moment changes by −0.033 and +0.047 μB per formula unit."]}, "run_times": {"this_property": ["r²SCAN relaxation in a fixed cell, 3 runs (4 atoms, 17×17×17 k-mesh, spin-polarised, 1 step): 6 to 9 s each on 16 vCPUs, summing to 23 s."]}}